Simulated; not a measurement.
{"formula": "V2O5", "space_group": "Pbam", "property": "elastic stiffness", "method": {"name": "r²SCAN, from the stresses under strains of about 1% with the atoms relaxed, at 0 K", "program": "dft", "known_error": "In our tests of r²SCAN on semiconductors and insulators without moments, the bulk modulus was typically 6% from the measured one (167 crystals), and the shear modulus 4%, mostly too high (57)."}, "notes": ["The constants are the independent ones, in Voigt's notation, with x along a and y in the plane of a and b.", "The first three moduli are a polycrystal's, as Hill's means of Reuss's and Voigt's bounds, and they give the sound speeds and the Debye temperature. The hydrostatic bulk modulus is a single crystal's, in the limit of zero pressure. The minimum conductivity is Cahill's estimate of what vibrations alone would carry in the same solid fully disordered, at high temperature, and isn't the crystal's.", "An elastically stable crystal can still have unstable vibrations.", "The remaining notes are on the crystal's structure and ground state.", "The gap in r²SCAN is typically 20 to 30% too narrow, by our tests."], "caution": "Some of these results are doubtful; see the notes after them.", "structure": {"cell": {"a": 4.874, "b": 12.17, "c": 3.222}, "sites": [["V", "4g", 0.1266, 0.1363, 0], ["O", "2a", 0, 0, 0], ["O", "4g", 0.1522, 0.7922, 0], ["O", "4h", 0.2153, 0.6284, 0.5]], "relaxed_in": "r²SCAN", "starting_structure": "a calculated one from the Alexandria database"}, "values": {"bulk_modulus_GPa": 36.4, "shear_modulus_GPa": 27.0, "young_modulus_GPa": 64.9, "poisson_ratio": 0.2, "elastically_stable": true, "elastic_constants_GPa": {"C11": 31.4, "C12": 37.0, "C13": 2.8, "C22": 111, "C23": 8.6, "C33": 174, "C44": 40.8, "C55": 8.8, "C66": 42.6}, "density_g_per_cm3": 3.16, "hydrostatic_bulk_modulus_GPa": 26.8, "bulk_modulus_bounds_GPa": [26.8, 45.9], "shear_modulus_bounds_GPa": [17.6, 36.3], "universal_anisotropy_index": 6.0, "bulk_over_shear_modulus": 1.35, "young_moduli_along_x_y_z_GPa": [19.1, 67.1, 173], "linear_compressibilities_along_x_y_z_per_TPa": [35.0, -3.07, 5.33], "longitudinal_sound_speed_km_per_s": 4.78, "transverse_sound_speed_km_per_s": 2.92, "mean_sound_speed_km_per_s": 3.23, "debye_temperature_K": 402, "minimum_lattice_thermal_conductivity_W_per_m_K": 1.0}, "measured": ["Measured on V2O5 (Pmmn): bulk modulus 50 GPa.", "Measured on V2O5 (Pmmn): density 3.36 g/cm³ (293 K).", "Measured on V2O5 (Pmmn): density 3.357 g/cm³.", "Measured on V2O5 (shcherbinaite, Pmmn): density 3.36 g/cm³ (synthetic)."], "ground_state": {"method": "r²SCAN", "program": "dft", "energy_above_hull_meV_per_atom": 62, "magnetic_order": "none"}, "notes_on_the_results": {"notes": ["The crystal is so anisotropic that its polycrystal's moduli are only a rough guide.", "The remaining notes are on the crystal's structure and ground state.", "The crystal lies 62 meV per atom above another structure of this formula, one from our own calculations in space group P4/n.", "Another structure of this formula, a measured one (COD 2020756) in space group Pmmn, lies 50 meV per atom below the crystal."]}, "run_times": {"this_property": ["r²SCAN relaxation in a fixed cell for the elastic constants, 7 runs (14 atoms, 100 k-points): from 8 s (3 steps) to 14 s (5 steps) on 16 vCPUs (AMD EPYC), summing to 78 s."]}}